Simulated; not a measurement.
{"formula": "Na2W4O13", "space_group": "C2/m", "property": "Bader charges", "method": {"name": "r²SCAN, with Bader's analysis of the density", "program": "our DFT code", "known_error": "In our tests on over 100 crystals, our DFT code's and VASP's mean charges of an element differed by 0.01 e in the median, and by about 0.3 e at most, in perchlorates, where our DFT code's match a calculation with all the electrons."}, "notes": ["Sites are numbered by element in the order of the structure's list, and are given only where an element's atoms differ by 0.05 e or more.", "A Bader charge is not an oxidation state: in a salt it's usually smaller, and in an alloy it also counts how the atoms share the space.", "Our own script averages the atoms' charges, and gives any maximum of the density on a bond between two like atoms of a non-metal or metalloid to those atoms.", "The values leave out spin–orbit coupling.", "The remaining notes are on the crystal's structure and ground state.", "The gap in r²SCAN is typically 20 to 30% too narrow, by our tests."], "caution": "The crystal's structure or ground state is in some doubt; see the notes after the results.", "structure": {"cell": {"a": 16.527, "b": 3.776, "c": 8.414, "beta": 96.15}, "sites": [["Na", "4i", 0.2877, 0, 0.8072], ["W", "4i", 0.0877, 0, 0.8704], ["W", "4i", 0.0984, 0, 0.4759], ["O", "2a", 0, 0, 0], ["O", "4i", -0.0011, 0, 0.6551], ["O", "4i", 0.1526, 0, 0.6937], ["O", "4i", 0.1722, 0, 0.0132], ["O", "4i", 0.1749, 0, 0.3499], ["O", "4i", 0.4057, 0, 0.5028], ["O", "4i", 0.4234, 0, 0.1442]], "relaxed_in": "r²SCAN", "starting_structure": "a calculated one from the Materials Project"}, "values": {"mean_charges_e": {"Na": 0.91, "W": 3.15, "O": -1.11}, "charges_of_unlike_sites_e": {"O1": -1.13, "O2": -1.18, "O3": -1.15, "O4": -1.03, "O5": -1.02, "O6": -1.13, "O7": -1.12}, "mean_basin_volumes_Å3": {"Na": 9.2, "W": 9.1, "O": 15.6}}, "ground_state": {"method": "r²SCAN", "program": "our DFT code", "energy_above_hull_meV_per_atom": 6, "magnetic_order": "none"}, "notes_on_the_results": {"notes": ["The remaining notes are on the crystal's structure and ground state.", "The crystal lies 6 meV per atom above another structure of this formula, one from the Materials Project in space group P-1."]}, "run_times": {"this_property": ["Our DFT code, r²SCAN single point with Bader charges (19 atoms, 160 k-points): 11 s on 16 vCPUs (AMD EPYC)."]}}